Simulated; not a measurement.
{"formula": "K3Tb2YO6", "space_group": "C2/m", "property": "effective masses", "method": {"name": "r²SCAN without spin–orbit coupling or phonons, as the bare bands' conductivity masses, averaged over each edge's carriers at 300 K", "program": "Our DFT code and BoltzTraP2 26.3.1", "known_error": "We have no test with 4f electrons in the core, and in our tests against HSE06 with spin–orbit coupling, r²SCAN's mean masses were 8% off for the electrons of 12 semiconductors and 13% off for the holes of nine, which were mostly too light."}, "notes": ["A carrier's mass is the harmonic mean over directions.", "The distance to the next band is the least at one k-point, among the states within 0.1 eV of the edge.", "Real 4f levels, which are left out, can lie within the gap, and then take the place of a band edge.", "Coordinates of k are in the reciprocal axes of the conventional cell.", "The remaining notes are on the crystal's structure and ground state.", "Tb is calculated as trivalent, with its 4f electrons held in the core, so their moment and levels are left out. Its PAW file is pslibrary's, regenerated with an added f projector that was set by agreement with VASP.", "Tb's filled 4f level can really lie above the anions' bands, and narrow the gap greatly.", "The gap in r²SCAN is usually too narrow, unless a real 4f level lies inside it."], "caution": "Some of these results are doubtful; see the notes after them.", "structure": {"cell": {"a": 6.011, "b": 10.411, "c": 6.515, "beta": 107.91}, "sites": [["K", "2a", 0, 0, 0], ["K", "4g", 0, 0.3334, 0], ["Tb", "4h", 0, 0.1667, 0.5], ["Y", "2d", 0, 0.5, 0.5], ["O", "4i", 0.2304, 0, 0.6869], ["O", "8j", 0.2283, 0.334, 0.6869]], "relaxed_in": "r²SCAN", "starting_structure": "a calculated one from the Alexandria database"}, "values": {"electron_mass_mₑ": 0.68, "electron_masses_by_direction_mₑ": {"at 6° from the normal to the ab plane": 0.68, "across that direction": 0.69}, "electron_density_of_states_mass_mₑ": 1.5, "effective_density_of_conduction_states_at_300_K_per_cm3": 4.7e+19, "conduction_bottom_at": "zone-boundary point k = (0, 1, 0)", "distance_to_the_next_conduction_band_eV": 0.73, "hole_mass_mₑ": 2.4, "hole_masses_by_direction_mₑ": {"along a": 1.7, "along b": 1.8, "normal to the ab plane": 7.3}, "hole_density_of_states_mass_mₑ": 4.6, "effective_density_of_valence_states_at_300_K_per_cm3": 2.4e+20, "valence_top_at": "Γ", "distance_to_the_next_valence_band_eV": 0.0}, "ground_state": {"method": "r²SCAN", "program": "our DFT code", "energy_above_hull_meV_per_atom": 0, "magnetic_order_without_4f_moments": "none"}, "notes_on_the_results": {"notes": ["Two bands meet at the valence top, to within 5 meV.", "A check of the slopes at some points suggests that the interpolation makes the holes about 11% too heavy."]}, "run_times": {"this_property": ["Our DFT code, r²SCAN single point with band energies, 5 runs (12 atoms, 48 k-points): from 6 s (bands at 88 k-points) to 17 s (bands at 320 k-points) on 16 vCPUs (Intel Xeon), summing to 62 s.", "BoltzTraP2, band interpolation and Boltzmann transport (12 atoms, 8 bands, 584 irreducible k-points): 8 s on 4 vCPUs (AMD EPYC).", "Together these used 17 vCPU-minutes."]}}